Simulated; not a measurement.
{"formula": "Ti3AsN2", "space_group": "P6_3/mmc", "property": "Bader charges", "method": {"name": "r²SCAN, with Bader's analysis of the density", "program": "our DFT code", "known_error": "In our tests on over 100 crystals, our DFT code's and VASP's mean charges of an element differed by 0.01 e in the median, and by about 0.3 e at most, in perchlorates, where our DFT code's match a calculation with all the electrons."}, "notes": ["Sites are numbered by element in the order of the structure's list, and are given only where an element's atoms differ by 0.05 e or more.", "A Bader charge is not an oxidation state: in a salt it's usually smaller, and in an alloy it also counts how the atoms share the space.", "Our own script averages the atoms' charges, and gives any maximum of the density on a bond between two like atoms of a non-metal or metalloid to those atoms.", "Electrons between the atoms, as in an electride, count as an atom's unless the density has a maximum there."], "values": {"mean_charges_e": {"Ti": 1.64, "As": -1.2, "N": -1.86}, "charges_of_unlike_sites_e": {"Ti1": 1.74, "Ti2": 1.59}, "mean_basin_volumes_Å3": {"Ti": 8.6, "As": 20.5, "N": 11.8}}, "structure": {"cell": {"a": 3.123, "c": 16.569}, "sites": [["Ti", "2a", 0, 0, 0], ["Ti", "4f", "1/3", "2/3", 0.137], ["As", "2b", 0, 0, 0.25], ["N", "4f", "1/3", "2/3", 0.5731]], "relaxed_in": "r²SCAN", "starting_structure": "a calculated one from the Open Quantum Materials Database"}, "ground_state": {"method": "r²SCAN", "program": "our DFT code", "energy_above_hull_meV_per_atom": 99, "magnetic_order": "none"}, "run_times": {"this_property": ["Our DFT code, r²SCAN single point with Bader charges (12 atoms, 768 k-points): 18 s on 4 vCPUs (AMD EPYC)."]}}